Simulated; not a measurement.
{"material": "V₃Si on diamond(110)", "family": "contacts to diamond", "design": {"semiconductor": "diamond", "face": "(110)", "contact": "V3Si", "termination": null}, "name": "V₃Si on diamond(110)", "semiconductor": "diamond", "semiconductor_face": "(110)", "contact": "V3Si", "contact_structure": "A15", "contact_space_group": "Pm-3n", "spin": "none, so any magnetic order is left out", "terminating_element": null, "segregated_element": null, "method": "Periodic cells of alternating semiconductor and contact, each with two interfaces and its own orientation of the contact, which takes the strain. The learned potential PET-MAD chose each cell's endings and arrangement. Our DFT code then relaxed all but the semiconductor's middle in r²SCAN (PAW, 480 eV). A barrier joins r²SCAN's Fermi level to the bulk's HSE06 band edges through the electrostatic potential in that middle, with spin–orbit coupling in the valence edge. It and the interface energy are means of the cell's two interfaces. The interface energy is against the bulk semiconductor and the strained contact, whose strain energy is the learned potential's, at the chemical potentials given, which are in the middle of any range that is left free, and against the pure element for any added atoms. That with no reservoir has each cell at the potentials that favour it least, of those that the two crystals allow. A relaxation has settled once its forces are under 0.12 eV/Å and the next step promises under 0.03 eV, or once they are under 0.35 eV/Å and two steps have gained under 0.03 eV.", "check_against_measurements": {"summary": "This method failed its comparison with measurements on such contacts. Against published hole barriers of 38 contacts on bare or terminated diamond, it was 0.62 eV off (root mean square), and 0.31 eV too high on average. The difference between two contacts or terminations was 0.66 eV off, which ties with the 0.67 eV of predicting none. Compounds and interface energies are unchecked. That comparison came before terminated faces were made to keep their order, and a rerun of most of those cases was no better. The calculated gap is 5.30 eV, against a measured 5.47 (as quoted by Baumann and Nemanich, Journal of Applied Physics 83, 2072, 1998). So these values are this method's, and aren't known to be a real contact's.", "properties": {}}, "notes": ["with one cell, the barrier is that of the arrangement found, and another search could give a different one", "every interface is clean and at 0 K; the search lets the outer 3 to 4 Å of each crystal mix, which for a reactive metal can take up most or all of the contact, as that may be only 11 Å thick", "the search is short and can miss the lowest arrangement, and the barriers have no image lowering or band bending", "the k-mesh is shifted to leave out the zone's centre, so states at a band's very edge aren't sampled; a negative barrier means that the Fermi level lies in the band, and its size is rough", "VASP supplied the band edges' small steps from the k-mesh to the true extrema, and the spin–orbit shift"], "electron_barrier_eV": 4.06, "hole_barrier_eV": 1.24, "hse06_band_gap_eV": 5.3, "interface_energy_J_per_m2": 3.13, "interface_energy_with_no_reservoir_J_per_m2": 3.34, "values_are": "means over the cells", "cells_without_a_result": 0, "barrier_standard_error_eV": 0.14, "barrier_standard_error_is": "from the 0.14 eV by which such a contact's cells usually scatter", "chemical_potentials_against_the_elements_eV": {"C": 0.0, "V": -0.34, "Si": -1.01}, "cells": [{"contact_face": "(110)", "contact_strains_percent": [-6.8, -6.8], "area_angstrom2": 26.9, "formula": "C84Si8V26", "electron_barrier_eV": 4.06, "hole_barrier_eV": 1.24, "interface_energy_J_per_m2": 3.13, "k_mesh": [6, 4, 1], "largest_force_eV_per_angstrom": 0.259, "relaxation_settled": true, "thickest_mixed_layer_angstrom": 0.0, "contact_atoms": 34, "contact_atoms_over_3.6_angstrom_from_the_semiconductors": 22, "structure_from_the_learned_potential": {"lattice_angstrom": [[2.518, 3.561, 0.0], [-5.035, 3.561, 0.0], [-0.006, -0.001, 33.019]], "species": ["V", "V", "Si", "Si", "V", "V", "V", "V", "C", "C", "C", "C", "C", "C", "C", "C", "C", "C", "C", "C", "C", "C", "C", "C", "C", "C", "C", "C", "C", "C", "C", "C", "C", "C", "C", "C", "C", "C", "C", "C", "C", "C", "C", "C", "C", "C", "C", "C", "C", "C", "C", "C", "C", "C", "C", "C", "C", "C", "C", "C", "C", "C", "C", "C", "C", "C", "C", "C", "C", "C", "C", "C", "C", "C", "C", "C", "C", "C", "C", "C", "C", "C", "C", "C", "C", "C", "C", "C", "C", "C", "C", "C", "V", "V", "V", "V", "Si", "Si", "V", "V", "V", "V", "V", "V", "Si", "Si", "V", "V", "V", "V", "V", "V", "Si", "Si", "V", "V", "V", "V"], "cartesian_positions_angstrom": [[-2.486, 3.41, -10.906], [-2.54, 6.102, -10.88], [0.592, 1.23, -10.072], [-0.568, 4.718, -10.057], [-1.215, 2.486, -8.836], [1.201, 3.412, -8.671], [-3.816, 2.989, -8.563], [-2.481, 4.682, -8.452], [0.014, 2.619, -6.962], [-1.252, 1.757, -6.94], [-2.498, 2.656, -6.92], [-3.746, 5.358, -6.891], [-2.513, 6.232, -6.855], [-1.261, 5.378, -6.859], [0.003, 3.553, -5.698], [1.258, 4.436, -5.691], [-1.244, 4.437, -5.674], [-2.496, 3.567, -5.663], [-3.764, 4.441, -5.66], [0.002, 0.025, -5.651], [0.004, 2.664, -4.417], [-1.259, 1.776, -4.417], [-1.251, 5.334, -4.402], [-3.768, 5.339, -4.404], [-2.512, 2.667, -4.406], [-2.511, 6.233, -4.396], [-2.518, 3.561, -3.147], [-1.259, 4.451, -3.147], [-2.518, 7.121, -3.147], [-3.777, 4.451, -3.147], [0.0, 3.561, -3.147], [-1.259, 0.89, -3.147], [-1.259, 5.341, -1.888], [-2.518, 2.67, -1.888], [-3.777, 5.341, -1.888], [-2.518, 6.231, -1.888], [-1.259, 1.78, -1.888], [0.0, 2.67, -1.888], [-2.518, 3.561, -0.629], [-1.259, 4.451, -0.629], [-2.518, 7.121, -0.629], [-3.777, 4.451, -0.629], [0.0, 3.561, -0.629], [1.259, 4.451, -0.629], [-1.259, 5.341, 0.629], [-2.518, 2.67, 0.629], [-3.777, 5.341, 0.629], [-2.518, 6.231, 0.629], [-1.259, 1.78, 0.629], [0.0, 2.67, 0.629], [-2.518, 3.561, 1.888], [-1.259, 4.451, 1.888], [-2.518, 7.121, 1.888], [-3.777, 4.451, 1.888], [0.0, 3.561, 1.888], [1.259, 4.451, 1.888], [-1.259, 5.341, 3.147], [-2.518, 2.67, 3.147], [-3.777, 5.341, 3.147], [-2.518, 6.231, 3.147], [-1.259, 1.78, 3.147], [0.0, 2.67, 3.147], [-0.003, 0.002, 4.402], [-3.779, 4.449, 4.398], [-1.256, 4.448, 4.402], [1.255, 4.449, 4.407], [-2.518, 3.564, 4.399], [-0.0, 3.555, 4.41], [-3.78, 5.339, 5.653], [-2.522, 6.229, 5.655], [-1.259, 5.343, 5.657], [-2.518, 2.673, 5.658], [-1.265, 1.776, 5.67], [-0.006, 2.664, 5.669], [-3.78, 4.458, 6.912], [-2.514, 3.566, 6.913], [0.002, -0.003, 6.916], [-1.251, 4.452, 6.918], [-0.005, 3.551, 6.936], [1.254, 4.443, 6.936], [1.254, 1.806, 8.168], [-2.512, 6.225, 8.175], [-1.249, 5.346, 8.18], [-2.512, 2.66, 8.18], [-0.008, 2.655, 8.21], [-1.263, 1.772, 8.215], [-3.782, 4.453, 9.371], [-2.532, 3.597, 9.371], [-5.014, 3.577, 9.408], [-1.249, 4.433, 9.436], [0.001, 3.537, 9.459], [1.266, 4.401, 9.48], [-3.746, 2.903, 10.967], [-2.563, 4.77, 11.078], [-0.066, 1.634, 11.187], [0.037, 4.265, 11.354], [-1.834, 2.938, 12.572], [1.844, 3.013, 12.587], [-3.806, 4.324, 13.396], [-1.235, 5.193, 13.423], [-0.007, 2.981, 14.289], [-1.258, 1.195, 14.287], [-2.526, 6.097, 15.079], [-2.512, 3.418, 15.076], [0.632, 1.196, 16.012], [-0.634, 4.761, 16.015], [1.271, 3.415, 16.938], [-1.272, 2.541, 16.936], [-2.521, 4.76, 17.766], [-3.778, 2.979, 17.767], [-0.012, 4.321, 18.599], [0.013, 1.632, 18.598], [-1.892, 2.98, 19.517], [1.892, 2.975, 19.522], [-1.251, 5.198, 20.46], [-3.784, 4.315, 20.457], [0.001, 2.974, 21.246], [-1.263, 1.2, 21.245]]}, "structure_relaxed_in_r2scan": {"lattice_angstrom": [[2.518, 3.561, 0.0], [-5.035, 3.561, 0.0], [0.007, -0.03, 33.003]], "species": ["V", "V", "Si", "Si", "V", "V", "V", "V", "C", "C", "C", "C", "C", "C", "C", "C", "C", "C", "C", "C", "C", "C", "C", "C", "C", "C", "C", "C", "C", "C", "C", "C", "C", "C", "C", "C", "C", "C", "C", "C", "C", "C", "C", "C", "C", "C", "C", "C", "C", "C", "C", "C", "C", "C", "C", "C", "C", "C", "C", "C", "C", "C", "C", "C", "C", "C", "C", "C", "C", "C", "C", "C", "C", "C", "C", "C", "C", "C", "C", "C", "C", "C", "C", "C", "C", "C", "C", "C", "C", "C", "C", "C", "V", "V", "V", "V", "Si", "Si", "V", "V", "V", "V", "V", "V", "Si", "Si", "V", "V", "V", "V", "V", "V", "Si", "Si", "V", "V", "V", "V"], "cartesian_positions_angstrom": [[-2.518, 3.522, -10.932], [-2.538, 6.204, -10.897], [0.594, 1.32, -10.07], [-0.591, 4.828, -10.074], [-1.206, 2.561, -8.841], [1.154, 3.548, -8.696], [-3.834, 3.083, -8.538], [-2.472, 4.772, -8.468], [0.009, 2.623, -6.966], [-1.261, 1.758, -6.948], [-2.509, 2.661, -6.913], [-3.779, 5.335, -6.881], [-2.547, 6.221, -6.849], [-1.283, 5.389, -6.848], [-0.004, 3.548, -5.703], [1.246, 4.439, -5.683], [-1.256, 4.431, -5.67], [-2.518, 3.568, -5.668], [-3.781, 4.44, -5.659], [-0.013, 0.021, -5.644], [-0.006, 2.666, -4.417], [-1.27, 1.783, -4.412], [-1.254, 5.337, -4.407], [-3.779, 5.342, -4.4], [-2.519, 2.67, -4.406], [-2.518, 6.226, -4.396], [-2.518, 3.561, -3.147], [-1.259, 4.451, -3.147], [-2.518, 7.121, -3.147], [-3.777, 4.451, -3.147], [0.0, 3.561, -3.147], [-1.259, 0.89, -3.147], [-1.259, 5.341, -1.888], [-2.518, 2.67, -1.888], [-3.777, 5.341, -1.888], [-2.518, 6.231, -1.888], [-1.259, 1.78, -1.888], [0.0, 2.67, -1.888], [-2.518, 3.561, -0.629], [-1.259, 4.451, -0.629], [-2.518, 7.121, -0.629], [-3.777, 4.451, -0.629], [0.0, 3.561, -0.629], [1.259, 4.451, -0.629], [-1.259, 5.341, 0.629], [-2.518, 2.67, 0.629], [-3.777, 5.341, 0.629], [-2.518, 6.231, 0.629], [-1.259, 1.78, 0.629], [0.0, 2.67, 0.629], [-2.518, 3.561, 1.888], [-1.259, 4.451, 1.888], [-2.518, 7.121, 1.888], [-3.777, 4.451, 1.888], [0.0, 3.561, 1.888], [1.259, 4.451, 1.888], [-1.259, 5.341, 3.147], [-2.518, 2.67, 3.147], [-3.777, 5.341, 3.147], [-2.518, 6.231, 3.147], [-1.259, 1.78, 3.147], [0.0, 2.67, 3.147], [0.002, 0.001, 4.403], [-3.776, 4.455, 4.408], [-1.261, 4.45, 4.406], [1.258, 4.449, 4.409], [-2.52, 3.558, 4.408], [-0.003, 3.559, 4.41], [-3.774, 5.343, 5.666], [-2.514, 6.23, 5.659], [-1.256, 5.341, 5.664], [-2.518, 2.671, 5.669], [-1.261, 1.783, 5.668], [0.001, 2.668, 5.673], [-3.777, 4.445, 6.917], [-2.51, 3.563, 6.923], [-0.002, 0.0, 6.913], [-1.251, 4.447, 6.92], [-0.0, 3.563, 6.932], [1.258, 4.449, 6.933], [1.254, 1.803, 8.163], [-2.513, 6.22, 8.171], [-1.252, 5.345, 8.182], [-2.511, 2.652, 8.184], [-0.003, 2.661, 8.202], [-1.255, 1.772, 8.217], [-3.796, 4.438, 9.364], [-2.531, 3.607, 9.363], [-5.028, 3.554, 9.394], [-1.24, 4.44, 9.429], [0.01, 3.538, 9.465], [1.278, 4.404, 9.48], [-3.724, 2.981, 10.981], [-2.566, 4.848, 11.056], [-0.093, 1.755, 11.211], [0.063, 4.331, 11.357], [-1.841, 3.032, 12.589], [1.86, 3.085, 12.587], [-3.789, 4.407, 13.414], [-1.25, 5.287, 13.447], [-0.002, 3.049, 14.263], [-1.257, 1.27, 14.264], [-2.538, 6.174, 15.066], [-2.506, 3.486, 15.066], [0.63, 1.269, 16.007], [-0.628, 4.83, 16.009], [1.272, 3.487, 16.945], [-1.271, 2.615, 16.942], [-2.521, 4.825, 17.762], [-3.777, 3.044, 17.757], [-0.014, 4.39, 18.576], [0.011, 1.701, 18.575], [-1.887, 3.044, 19.51], [1.888, 3.044, 19.512], [-1.247, 5.26, 20.454], [-3.796, 4.388, 20.453], [-0.0, 3.039, 21.254], [-1.262, 1.26, 21.257]]}}], "notes_on_the_results": {"notes": ["the search could add or remove atoms at the chemical potentials given, as if from a reservoir, and the interface energy includes what that gained; had the two crystals been their only source, with pure elements left over, the same cells would give 3.34 J/m², or less if those elements reacted in turn"]}, "run_times": ["structure search with the learned potential PET-MAD (118 atoms): 1,136 s on 16 vCPUs (AMD EPYC).", "r²SCAN relaxation in our DFT code (118 atoms): 164 s on 16 vCPUs (AMD EPYC).", "r²SCAN single point in our DFT code (118 atoms): 231 s on 16 vCPUs (AMD EPYC)."]}